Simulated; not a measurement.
{"step": "WO2Br* → WO2* + Br*", "face": "W(110)", "about": "Part of a network of reactions for the thermal atomic layer deposition of W on itself. The slab was cut from the crystal at rev-vdW-DF2's lattice (a = 3.172 Å), and is 6.7 Å thick, with its lowest 50% of atoms held. In rev-vdW-DF2's tests of this slab with Cl, CO and an adatom, a finer k-mesh than the energies' moved an energy of adsorption by up to 0.04 eV (2.1%), a wider cell (where the site was the same) by 0.010 eV (0.5%), and more held layers by 0.02 eV (0.8%), where the percentages are of those energies' mean size.", "method": "Plane-wave PAW DFT in our DFT code. rev-vdW-DF2 made the structures and vibrations, from starts that learned potentials proposed, and r²SCAN+rVV10, optB88-vdW and RPBE are single points on those structures. optB88-vdW is close kin to rev-vdW-DF2, so their agreement shows little, and RPBE has no dispersion, so it binds large fragments too weakly. A star marks what is adsorbed. Each fragment is alone in its cell on a clean face, where a film that grows is crowded and rough. Energies are electronic, with no zero-point energy unless they say so. The slab is W64, with its lowest 32 atoms held, in a cell of 1.14 nm² by 22.5 Å, with a dipole correction. Its k-mesh is 3×3 for structures and 3×3 for energies, which are extrapolated from a Gaussian smearing of 0.2 eV. Each energy had a search for lower electronic states. rev-vdW-DF2's also tested for a magnet, and the other methods have spin only where it found one. Wavenumbers are with the slab held still, so by the reduced mass the stretch of a bond to one of its atoms is too low, by up to about half where that atom is much the lighter. Reactants and products are each at their lowest found, and apart, from runs that aren't among those timed here. Atoms count as bonded within 1.22 times the sum of their covalent radii plus 0.1 Å, and hollows of different stacking aren't told apart.", "search": "The learned potential PET-MAD began 18 scans and 40 guesses with the bonds half made, and refined the lowest, which it also tried at 24 other places. Another learned potential climbed from 32 copies of the lowest tops. DFT tried 3 of the lowest paths, and a lower one may exist. Moves between sites and conformers are taken to be faster than the step. One calculator jumped between all these structures, which is the likely cause of any warning on its trajectory's energy.", "known_errors": ["Against 15 barriers of small molecules on Ru, Rh, Ir and NiAl, derived from measurements (three are those of functionals that match molecular beams, one of them RPBE), the mean absolute error was 0.41 eV (46% of the mean size) in rev-vdW-DF2, 0.50 (55%) in r²SCAN+rVV10, 0.35 (39%) in optB88-vdW and 0.16 (18%) in RPBE. On average rev-vdW-DF2 put the 7 from the gas 0.56 eV (77%) too low, the 5 splittings on the surface 0.29 eV (31%) too low and the 3 recombinations 0.28 eV (22%) too high. In rev-vdW-DF2, 29 differences between them of over 0.2 eV (0.87 on average) were 58% off, and 86% had the right sign. So rev-vdW-DF2 missed our pass mark (0.2 eV and 25%, with differences under 50% off and 85% right in sign). RPBE met it. Trends between faces are barely tested. No measured case had a halogen, a precursor or a large ligand, or was on Mo or a silicide.", "In all 26 whole reactions that were checked against tabulated enthalpies (of metal halides, carbonyls and RuO₄), all four methods put the way from the gaseous precursor to the film too far uphill, by a mean 1.6 to 1.9 eV a molecule (47% to 57% of the mean size). Their spread doesn't show this error, and how it's shared among the steps is unknown.", "A random 162 steps were searched again on PET-MAD alone, about three times as hard and from another seed. In rev-vdW-DF2 its top was over 0.1 eV lower (about 14% of a typical barrier) in 24, and that much higher in 11. Only 10 of the lower ones were converged saddles that lead to the products, and those were at most 0.5 eV lower.", "As a test of the program alone, VASP made r²SCAN+rVV10 single points on the same structures for 1099 steps of smaller fragments without spin. Its barriers differed from our DFT code's by a mean 0.004 eV (0.6% of their mean size), and by at most 0.03."], "outcome": "The top is a saddle that was converged on DFT's forces, with a negative curvature along its mode. DFT relaxations from its two sides gave the structures before and after it. Those could stop at 0.05 eV/Å, so either may be a shelf and no true minimum.", "top_above_the_reactants_eV": {"rev-vdW-DF2": 0.32, "r²SCAN+rVV10": 0.32, "optB88-vdW": 0.34, "RPBE": 0.59, "range": "0.27 eV, 69% of their mean size (0.02 eV without RPBE)"}, "reaction_energy_eV": {"rev-vdW-DF2": -0.68, "r²SCAN+rVV10": -0.69, "optB88-vdW": -0.65, "RPBE": -0.6, "range": "0.09 eV, 14% of their mean size (0.04 eV without RPBE)", "signs": "agree"}, "rates": {"about": "By transition-state theory, at kT/h over the highest in free energy of the top and the two sides, with no tunnelling, diffusion or count of equivalent paths. Where two fragments meet, a constant is per site, and is to be multiplied by both coverages. The adsorbate's atoms vibrate harmonically on a rigid slab, with imaginary modes and those under 50 cm⁻¹ raised to that, which understates the entropy of what is loosely bound.", "°C": [200, 300, 400], "forward": {"rev-vdW-DF2_zero_point_change_to_the_top_eV": -0.01, "rev-vdW-DF2_prefactor_over_the_top_at_300_°C_per_s": "1.6e+12", "log10_rate_constant_per_s": {"rev-vdW-DF2": [8.9, 9.5, 9.9], "r²SCAN+rVV10": [8.9, 9.5, 9.9], "optB88-vdW": [8.7, 9.3, 9.7], "RPBE": [6.0, 7.1, 7.9], "range": [2.9, 2.4, 2.0], "range_without_RPBE": [0.2, 0.2, 0.2]}}, "backward": {"rev-vdW-DF2_zero_point_change_to_the_top_eV": -0.02, "rev-vdW-DF2_prefactor_over_the_top_at_300_°C_per_s": "3.5e+12", "log10_rate_constant_per_s": {"rev-vdW-DF2": [2.0, 3.8, 5.1], "r²SCAN+rVV10": [1.9, 3.8, 5.1], "optB88-vdW": [2.1, 3.9, 5.2], "RPBE": [0.0, 2.2, 3.8], "range": [2.1, 1.7, 1.4], "range_without_RPBE": [0.2, 0.1, 0.1]}}}, "in_rev-vdW-DF2": {"apart": {"WO2Br*": "W to 4 W; O to 3 W; O to 1 W", "WO2*": "W to 4 W; O to 1 W (×2)", "Br*": "Br to 3 W"}, "along_the_path": {"before": {"eV_against_the_top_on_the_structures_mesh": -0.01, "parting_W1–Br2_Å": 2.88, "bonded": "W to 4 W; Br to 2 W; O to 3 W; O to 1 W"}, "top": {"eV_against_the_top_on_the_structures_mesh": 0.0, "parting_W1–Br2_Å": 3.26, "bonded": "W to 4 W; Br to 2 W; O to 3 W; O to 1 W"}, "after": {"eV_against_the_top_on_the_structures_mesh": -0.2, "parting_W1–Br2_Å": 4.27, "bonded": "W to 4 W; Br to 3 W; O to 3 W; O to 1 W"}}, "at_the_top": {"bonds_to_the_slab_Å": {"W1–W(s)": [2.48, 2.5, 2.94, 3.34], "Br2–W(s)": [2.67, 2.76], "O3–W(s)": [2.11, 2.2, 2.21], "O4–W(s)": [2.04]}, "own_bonds_Å": {"W1–O3": 2.15, "W1–O4": 1.86}, "bader_charge_e": -1.82, "bader_charges_e": {"W1": 0.87, "Br2": -0.49, "O3": -1.16, "O4": -1.03}, "work_function_eV": {"clean": 5.02, "with_it": 4.78}, "d_band_centre_of_the_bonded_atoms_when_clean_eV": 0.0, "largest_move_of_a_slab_atom_Å": 0.28, "wavenumbers_cm-1": "16i 73 90 101 147 173 190 311 374 402 424 654", "structure_Å": "W1 0.00 0.00 1.95; Br2 1.81 2.67 2.42; O3 -1.06 1.79 1.41; O4 -0.21 -1.83 2.22; W(s) 1.44 0.13 -0.07; W(s) 0.44 2.77 0.13; W(s) -0.46 -2.36 0.27; W(s) -1.50 0.18 -0.03; W(s) 3.20 2.73 0.04; W(s) -2.35 2.78 0.06"}}, "run_times": ["a search for a fragment's poses with the learned potential PET-MAD (68 atoms): 266 s on 16 vCPUs (AMD EPYC).", "a search for a step's saddles with the learned potential PET-MAD (68 atoms): 715 s on 16 vCPUs (AMD EPYC).", "rev-vdW-DF2 search for a saddle and its ends in our DFT code, with the learned potential PET-MAD choosing the steps, 2 runs (68 atoms): 722 to 6,528 s each on 16 vCPUs (AMD EPYC, Intel Xeon).", "rev-vdW-DF2 relaxation of a slab in our DFT code (64 atoms): 78 s on 16 vCPUs (Intel Xeon).", "rev-vdW-DF2 single point on a slab in our DFT code, with a search for lower electronic states, 3 runs (64 to 68 atoms): 35 to 360 s each on 16 vCPUs (AMD EPYC).", "r²SCAN+rVV10 single point on a slab in our DFT code, with a search for lower electronic states, 2 runs (64 to 68 atoms): 196 to 202 s each on 16 vCPUs (Intel Xeon).", "optB88-vdW single point on a slab in our DFT code, with a search for lower electronic states, 2 runs (64 to 68 atoms): 62 to 75 s each on 16 vCPUs (AMD EPYC, Intel Xeon).", "RPBE single point on a slab in our DFT code, with a search for lower electronic states, 2 runs (64 to 68 atoms): 36 to 58 s each on 16 vCPUs (AMD EPYC).", "searches for saddles and their ends with a learned potential, and not DFT (68 atoms): 12 s on one shared H100.", "rev-vdW-DF2 force constants of an adsorbate by finite differences in our DFT code (68 atoms): 2,251 s on 16 vCPUs (Intel Xeon)."]}